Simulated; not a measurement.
{"formula": "ThAgPO", "space_group": "P4/nmm", "property": "effective masses", "method": {"name": "r²SCAN without spin–orbit coupling or phonons, as the bare bands' conductivity masses, averaged over each edge's carriers at 300 K", "program": "The DFT code and BoltzTraP2 26.3.1", "known_error": "We have no test on the bands of thorium, whose masses depend strongly on the functional."}, "notes": ["A carrier's mass is the harmonic mean over directions.", "The distance to the next band is the least at one k-point, among the states within 0.1 eV of the edge.", "In reality an actinide's 5f bands are much changed by spin–orbit coupling and by correlation, which are left out, so the figures for any edge that is made of them are only a rough guide.", "The remaining notes are on the crystal's structure and ground state.", "r²SCAN puts Cu's and Ag's filled d levels too high, so such a compound's gap is typically 0.6 to 1.1 eV too narrow, and can close."], "caution": "Some of these results are doubtful; see the notes after them.", "values": {"electron_mass_mₑ": 0.21, "electron_masses_by_direction_mₑ": {"in the ab plane": 0.15, "along c": 0.89}, "electron_density_of_states_mass_mₑ": 0.25, "effective_density_of_conduction_states_at_300_K_per_cm3": 3.2e+18, "conduction_bottom_at": "Z", "distance_to_the_next_conduction_band_eV": 0.75, "hole_mass_mₑ": 0.26, "hole_masses_by_direction_mₑ": {"in the ab plane": 0.2, "along c": 0.61}, "hole_density_of_states_mass_mₑ": 0.54, "effective_density_of_valence_states_at_300_K_per_cm3": 9.9e+18, "valence_top_at": "Γ", "distance_to_the_next_valence_band_eV": 0.0}, "structure": {"origin_choice": 2, "cell": {"a": 3.973, "c": 8.843}, "sites": [["Th", "2c", 0.25, 0.25, 0.3467], ["Ag", "2a", 0.75, 0.25, 0], ["P", "2c", 0.25, 0.25, 0.7989], ["O", "2b", 0.75, 0.25, 0.5]], "relaxed_in": "r²SCAN", "starting_structure": "a calculated one from the Materials Project"}, "ground_state": {"method": "r²SCAN", "program": "dft", "energy_above_hull_meV_per_atom": 0, "magnetic_order": "none"}, "notes_on_the_results": {"notes": ["Two bands meet at the valence top.", "The gap of these bands, 0.17 eV, is well under HSE06's with spin–orbit coupling, 0.30, so a light band's mass is probably too light."]}, "run_times": {"this_property": ["r²SCAN single point with band energies, 3 runs (8 atoms, 192 k-points): from 9 s (bands at 50 k-points) to 11 s (bands at 89 k-points) on 4 vCPUs (AMD EPYC), summing to 29 s.", "r²SCAN single point with band energies, 3 runs (8 atoms, 192 k-points): from 8 s to 9 s (both of those: bands at 320 k-points) on 16 vCPUs (AMD EPYC), summing to 26 s.", "BoltzTraP2, band interpolation and Boltzmann transport (8 atoms, 3 bands, 418 irreducible k-points): 13 s on 4 vCPUs (Intel Xeon).", "Together these used 9.7 vCPU-minutes."]}}